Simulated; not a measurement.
{"what": "The passage of one Pd atom through graphene with a six-atom hole (one ring).", "series": ["Metals through graphene with a six-atom hole (one ring) (the metal changes)", "Pd through openings in graphene (the opening changes)", "Pd through sheets with a six-atom hole (one ring) (the sheet changes)"], "method": "Plane-wave PAW DFT in our DFT code, with a smooth cutoff about 390 eV, Gaussian smearing of 0.05 eV, a dipole correction and a search for lower electronic states at each minimum and top. Structures, and every value that names no other method, are from r²SCAN+rVV10 on a shifted 2×2 k-mesh, at its own lattice constant. The values of HSE06+rVV10, rev-vdW-DF2, RPBE are single points at those structures, and not their own minima or saddles. HSE06's rVV10 has our DFT code's own fitted damping. RPBE has no dispersion. Each value under energies includes the change that r²SCAN+rVV10 gave on a shifted 4×4 k-mesh. The periodic cell is neutral, with one guest, and the sheet free-standing, with no substrate, metal film or field. Energies are static, with no zero-point or thermal terms, and with collinear spin and no spin–orbit coupling.", "search": "The learned potential PET-MAD-S 1.6 proposed the structures: it dropped the atom on up to ten spots of each face (or of one, where they're alike) and put it at 16 random places in the sheet, all within 3.4 Å of the defect's middle. The minima and tops given here were then relaxed in r²SCAN+rVV10, with every atom free and the cell fixed, the tops by a climbing elastic band. The atom was also dropped into the widest channel in r²SCAN+rVV10 itself. The path is the lowest over all those hops, which may be joined through copies by symmetry. Hops that looked far lower than the highest weren't climbed. No path was tried on which the atom stays behind in place of one of the sheet's, so a lower route may exist. The landings and the path were chosen on the coarser k-mesh. In choosing the deepest minimum, one more within 0.15 eV of the lowest was also compared on the finer one.", "lab_check": "The barriers are unchecked, as we found no measured one for a metal's passage through a known opening. Against related measurements, mostly on supported sheets or bulk crystals, r²SCAN+rVV10 missed two of our marks. Taking a top under the free atom's energy plus 0.3 eV as passable, it gave 4 of 5 reported outcomes (3 of them inferred with DFT's help), but not the only one that was blocked, Au at bilayer silica. For K on graphene it gave a binding 46% (0.46 eV) stronger, and a height just over 7% lower, than those on graphite, against marks of 25% and 7%. It met our marks on 6 bond lengths in graphene's holes (1.2% off on average; 4 are EXAFS fits of N-doped carbon powders) and on adatoms' sites and magnetism (5 of 6 right, but not Co's site).", "known_errors": "The search can miss a lower path or minimum. A second one, with other random starts and twice the effort, moved 5 of 58 random cases' barriers by over 0.1 eV: one down by 0.4 eV (53%), and four up by 8 to 14%. Another learned potential led DFT to a barrier over 0.1 eV lower in 2 of 27 (by 4 to 5%), and to such a deeper minimum in 1 of 28 (by 7% of its binding). Cells about twice as large moved 10 barriers by 0.05 eV on average (1.5% of their mean, but 45% of the smallest), and their binding energies by up to 7%, though the cases that depend most on the k-mesh weren't among them. In 4 cases VASP, on the same structures, differed by up to 0.02 eV in the barrier (at most 8%) and up to 0.13 eV in the binding energy (29% of that one).", "definitions": "A minimum counts if the guest has pulled none of the sheet's atoms from its place and lies within 4.2 Å of the defect's axis, or else only where no other was found. A landing is the lowest such one that an atom dropped from that side relaxed into, which can lie within the sheet, or at which the proposed paths stopped at over 0.5 Å from the middle on that side, if the way from there has the same top. A barrier is the path's top over that landing, so it leaves out the energy to get away again afterwards. The binding energy is the free atom's and the empty sheet's, less that of the deepest minimum that counts, which needn't lie on the path. A height is over the sheet's middle plane, as that lies about the atom. The solid metal is fcc Pd.", "empty_sheet": {"cell": "C66", "unstrained_lattice_constant_A": 2.455, "faces_are_alike": true, "widest_straight_channel_radius_to_the_nuclei_A": 2.92, "buckling_A": 0.0, "cell_moment_muB": {"r²SCAN+rVV10": 0.0, "HSE06+rVV10": 0.0, "rev-vdW-DF2": 0.0, "RPBE": 0.0}, "work_function_of_the_upper_face_eV": 4.36, "about": "This is the lowest form that was found from starts near the plain cut. One whose atoms have hopped to other sites could be lower.", "largest_move_as_the_opening_relaxed_A": 0.09}, "free_atom_moment_muB": {"r²SCAN+rVV10": 0.0, "HSE06+rVV10": 0.0, "rev-vdW-DF2": 0.0, "RPBE": 0.0}, "outcome": "From above the atom relaxes as far as it does from below, so no barrier was found on the way in. What holds it back is the depth of its minimum. In r²SCAN+rVV10 the opening holds the atom 4.9 eV more tightly than the perfect sheet does, so getting away costs more than passing.", "energies": {"barrier_from_above_eV": {"r²SCAN+rVV10": 0.0}, "binding_energy_eV": {"r²SCAN+rVV10": 6.41, "HSE06+rVV10": 5.97, "rev-vdW-DF2": 6.76, "RPBE": 5.96}, "deepest_minimum_over_the_solid_metal_eV": {"r²SCAN+rVV10": -1.97}, "deepest_minimum_over_an_adatom_on_the_perfect_sheet_eV": {"r²SCAN+rVV10": -4.89, "HSE06+rVV10": -4.78, "rev-vdW-DF2": -5.46, "RPBE": -5.3}}, "agreement": {"binding_energy": "The 4 functionals span 0.80 eV (12% of r²SCAN+rVV10's value), and agree on the sign."}, "landing_from_above": {"height_A": 0.01, "nearest_neighbours_A": {"C": [1.89, 2.35]}, "guest_hirshfeld_moment_muB": 0.04, "guest_bader_charge_e": 0.4, "largest_move_of_a_sheet_atom_A": 0.23, "cell_moment_muB": {"r²SCAN+rVV10": 1.0, "HSE06+rVV10": 1.0, "rev-vdW-DF2": 1.01, "RPBE": 1.0}, "work_function_of_the_upper_face_eV": 4.99}, "structures": {"about": "Cartesian positions in Å, from r²SCAN+rVV10, of the guest and of 24 of the sheet's atoms about its way.", "cell": [[14.728, 0.0, 0.0], [-7.364, 12.755, 0.0], [0.0, 0.0, 14.0]], "empty": ["C -1.22 3.55 0.00", "C 0.00 2.92 0.00", "C 2.46 -2.83 0.00", "C 3.69 -3.55 0.00", "C 2.53 -1.46 0.00", "C 2.53 1.46 0.00", "C 3.68 0.71 0.00", "C 1.22 3.55 0.00", "C 2.46 2.83 0.00", "C 3.68 -0.71 0.00", "C 4.92 -1.42 0.00", "C -3.69 -3.55 0.00", "C -4.92 -1.42 0.00", "C -3.68 0.71 0.00", "C -1.23 -4.97 0.00", "C -2.46 -2.83 0.00", "C -1.22 -3.55 0.00", "C -3.68 -0.71 0.00", "C -2.53 -1.46 0.00", "C -2.53 1.46 0.00", "C -2.46 2.83 0.00", "C 1.23 -4.97 0.00", "C 0.00 -2.92 0.00", "C 1.22 -3.55 0.00"], "landing_from_above": ["Pd 0.00 -0.98 0.00", "C -1.22 3.56 0.02", "C 0.00 2.94 0.03", "C 2.43 -2.82 -0.01", "C 3.66 -3.53 -0.01", "C 2.31 -1.41 0.00", "C 2.50 1.47 0.02", "C 3.64 0.70 0.02", "C 1.22 3.56 0.02", "C 2.45 2.84 0.02", "C 3.58 -0.74 0.01", "C 4.86 -1.42 0.01", "C -3.66 -3.53 -0.01", "C -4.86 -1.42 0.01", "C -3.64 0.70 0.02", "C -1.22 -4.99 -0.03", "C -2.43 -2.82 -0.01", "C -1.22 -3.57 -0.02", "C -3.58 -0.74 0.01", "C -2.31 -1.41 0.00", "C -2.50 1.47 0.03", "C -2.45 2.84 0.02", "C 1.22 -4.99 -0.03", "C 0.00 -2.88 -0.02", "C 1.22 -3.57 -0.02"]}, "run_times": ["relaxation with r²SCAN+rVV10 in our DFT code (2 atoms): 4 s on 8 vCPUs (AMD EPYC).", "starting structures, relaxed by the learned potential PET-MAD-S 1.6 (66 atoms): 50 s on 4 vCPUs (AMD EPYC).", "r²SCAN+rVV10 relaxations in our DFT code, with searches for lower electronic states, 25 runs (66 to 67 atoms): 126 to 374 s each on 16 vCPUs (AMD EPYC, Intel Xeon).", "a search for resting places and paths, by the learned potential PET-MAD-S 1.6 (67 atoms): 138 s on 8 vCPUs (AMD EPYC).", "single points in our DFT code, with searches for lower electronic states, by r²SCAN+rVV10, rev-vdW-DF2, RPBE, 4 runs (1 to 67 atoms): 144 to 773 s each on 16 vCPUs (AMD EPYC, Intel Xeon Platinum 8488C).", "HSE06+rVV10 single point in our DFT code, started from r²SCAN+rVV10's, with searches for lower electronic states, 3 runs (1 to 67 atoms): 21 to 30 s each on one H200.", "r²SCAN+rVV10 relaxation of the solid metal in our DFT code (1 atoms): 17 s on 8 vCPUs (AMD EPYC)."]}